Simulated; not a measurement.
{"formula": "LiBeN2H5F4", "space_group": "Pna2_1", "property": "point defect", "of": {"defect": "O on F's site", "site": ["F", "4a", 0.195, 0.8868, 0.8003]}, "method": {"name": "r²SCAN supercell at one k-point, searched from several starting structures in PBEsol, corrected for its size, and set against HSE06's band edges", "program": "VASP 6.6.1, with our DFT code for the band edges and the permittivity, and pydefect 0.10.1 for the correction", "known_error": "Twenty-four acceptors' levels were 0.26 eV from measured ones on average, and mostly too deep; formation energies were 0.5 eV off for Schottky and Frenkel pairs, nearly all in halides, and a like calculation of neutral oxygen vacancies was 0.8 eV off."}, "notes": ["Only the nearest neighbours are listed, so longer bonds may be left out.", "The remaining notes are on the crystal's structure and ground state.", "The gap in r²SCAN is typically 20 to 30% too narrow, by our tests."], "caution": "Some of these results are doubtful; see the notes after them.", "values": {"stable_charges": null, "transition_levels": null, "formation_energy_with_fermi_level_at_valence_band_top_eV": null, "formation_energy_with_fermi_level_in_mid_gap_eV": null}, "structure": {"cell": {"a": 9.789, "b": 8.807, "c": 5.046}, "sites": [["Li", "4a", 0.1817, 0.0635, 0], ["Be", "4a", 0.158, 0.8712, 0.4995], ["N", "4a", 0.0222, 0.5868, 0.9861], ["N", "4a", 0.0562, 0.275, 0.4916], ["H", "4a", 0.0099, 0.5397, 0.8009], ["H", "4a", 0.0265, 0.1986, 0.349], ["H", "4a", 0.0463, 0.2265, 0.6766], ["H", "4a", 0.122, 0.6174, 0.0039], ["H", "4a", 0.1575, 0.3009, 0.4593], ["F", "4a", -0.0025, 0.8587, 0.4821], ["F", "4a", 0.195, 0.8868, 0.8003], ["F", "4a", 0.2029, 0.015, 0.3496], ["F", "4a", 0.2215, 0.7274, 0.3803]], "relaxed_in": "r²SCAN", "starting_structure": "a measured one from the Crystallography Open Database"}, "ground_state": {"method": "r²SCAN", "program": "our DFT code", "energy_above_hull_meV_per_atom": 107, "magnetic_order": "none"}, "notes_on_the_results": {"notes": ["Charges from +1 to −1 were calculated, in a supercell of 104 atoms whose images lie 10.1 Å apart. There, at one mean-value k-point, away from Γ, VASP relaxed eleven defect structures with PBEsol, and then, with r²SCAN, the best at each charge that the defect held. A relaxation stops, often at its first step in the second functional, once it is predicted to gain under 4 meV more in the first or 8 meV in the second, and that gain is counted. One that runs out of steps may have up to 50 meV left. The size correction (after Kumagai and Oba) uses a static permittivity of 4.6 to 6.0 by axis. Of three sites it is on the one that is lowest at a charge of −1, by 0.14 and 0.33 eV in PBEsol. Its other charges were started only there, and on another site its levels may differ. Of the four sites that F has, only three were calculated.", "The band edges are HSE06's, by our DFT code, 7.5 eV apart. Aligned by the mean electrostatic potential, HSE06's valence-band top lies 0.81 eV below r²SCAN's, and its conduction-band bottom 0.42 eV above r²SCAN's, whose gap is 6.30 eV with the supercell's settings. Unless it is said below, a deep level stays put while those edges move, so its depth changes by that edge's shift.", "The defect's levels aren't settled, since at a charge of +1 the whole cell rearranged. Started from the same rearrangement, the perfect supercell gains nothing that matters in PBEsol, so the rearrangement is the defect's own, and reaches too far for this cell.", "The study goes on without counting those runs of the defect, so none of the numbers below is settled. As the Fermi level rises through the gap, the defect's charge goes from 0 to −1. (0/−1) lies 3.09 eV above the valence-band top and 4.44 eV below the conduction-band bottom. A missing state could only deepen the acceptor level.", "At a charge of −1, it has 1 H at 1.01 Å, 1 Be at 1.58 Å and 1 Li at 1.90 Å, where F had 1 Be at 1.57 Å, 1 H at 1.82 Å and 1 Li at 1.86 Å, and lies 0.3 Å off the site, and 2 H atoms have moved 0.8 to 1.0 Å towards the defect's site. At a charge of 0, with one unpaired electron and 96% of the atoms' spin on two N, it has 2 H at 0.95 to 1.63 Å, 1 Be at 1.61 Å and 1 Li at 1.93 Å, where F had 1 Be at 1.57 Å, 1 H at 1.82 Å and 1 Li at 1.86 Å, and one H atom has moved 1.4 Å towards the defect's site.", "Formation energy, not settled: 0.74 eV with the Fermi level in mid-gap (1.42 eV at the valence-band top and −3.02 eV at the conduction-band bottom), with chemical potentials, counted from the elements at 0 K, of −2.55 eV for O and −3.62 eV for F, in equilibrium with solid LiF from the Materials Project, solid Be(NH₃)₂F₂ from the Materials Project, solid (NH₄)₂BeF₄ from the Materials Project, solid NH₄Li₂Be₂F₇ from the Materials Project and solid BeO from the Materials Project. By these energies the crystal can't form from F₂, H₂ and N₂ at 1000 K and 1 bar (−1.09 eV for F, −0.71 eV for H and −1.03 eV for N), so, of the growths that its competing phases allow, the one that needs the least of those gases is taken, whether or not it is the best. Where the energy is below zero, the defect would form until it had moved the Fermi level. These energies put the crystal 107 meV per atom above its competing phases of other formulas, so it is taken as level with them, which narrows the chemical potentials' range or fixes them.", "At a charge of 0 the defect can capture an electron from the conduction-band bottom, which frees 4.44 eV. Its luminescence isn't settled, since its levels aren't, so these numbers are only for information. The atoms then move, by 3.5 amu^½ Å in mass-weighted distance, and give 2.46 eV to phonons, so the emission peaks at 1.98 eV. Of that relaxation, 0.53 eV is the correction for the cell's size, mostly for the ions' polarisation beyond it. The motion and its forces are only those within the cell. By the forces that set off that motion, the phonons' mean energy is 132 meV, and so the Huang–Rhys factor is 19. That makes the band 1.34 eV wide at half its height in the cold, and 1.35 eV at 300 K. The two states' parabolas cross 0.40 eV up, which is the classical barrier to capture without light. Any error in HSE06's gap passes into these energies.", "At a charge of +1 at least one starting structure didn't settle, or rearranged the whole cell, and is left out.", "These further numbers aren't settled. Another state at a charge of +1 isn't counted, since the whole cell rearranged. If it is counted, then by r²SCAN's own states, at +1, 0 and −1, (+1/0) lies 1.89 eV above the valence-band top."]}, "run_times": {"this_property": ["Our DFT code, r²SCAN single point (52 atoms, 24 k-points): 36 s on 4 vCPUs (Intel Xeon).", "Our DFT code, r²SCAN single point (52 atoms, 90 k-points): 9 s on 16 vCPUs (AMD EPYC).", "Our DFT code, HSE06 single point with band energies (52 atoms, 18 k-points, bands at 1 k-point): 1.9 min on 16 vCPUs (AMD EPYC).", "Our DFT code, r²SCAN single point with band energies (52 atoms, 54 k-points, bands at 4 k-points): 16 s on 16 vCPUs (AMD EPYC).", "Our DFT code, r²SCAN DFPT Γ-point phonons, permittivity and Born charges with their ground state (52 atoms, 24 k-points, further k-points of its own for the field's response): 70 s on 16 vCPUs (AMD EPYC).", "pydefect, finite-size charge corrections, 15 runs: 2 to 3 s each on 4 vCPUs (AMD EPYC), summing to 36 s.", "Its runs, timed or not, include those on the perfect crystal, and any on an element, but not those behind its hull of competing phases."]}}